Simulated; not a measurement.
{"formula": "Y3NiSi3", "space_group": "C2/m", "property": "Bader charges", "method": {"name": "r²SCAN, with Bader's analysis of the density", "program": "our DFT code", "known_error": "In our tests on over 100 crystals, our DFT code's and VASP's mean charges of an element differed by 0.01 e in the median, and by about 0.3 e at most, in perchlorates, where our DFT code's match a calculation with all the electrons."}, "notes": ["Sites are numbered by element in the order of the structure's list, and are given only where an element's atoms differ by 0.05 e or more.", "A Bader charge is not an oxidation state: in a salt it's usually smaller, and in an alloy it also counts how the atoms share the space.", "Our own script averages the atoms' charges, and gives any maximum of the density on a bond between two like atoms of a non-metal or metalloid to those atoms.", "Electrons between the atoms, as in an electride, count as an atom's unless the density has a maximum there."], "caution": "The crystal's structure or ground state is in some doubt; see the notes after the results.", "structure": {"cell": {"a": 10.375, "b": 4.192, "c": 13.579, "beta": 110.75}, "sites": [["Y", "4i", 0.0309, 0, 0.3813], ["Y", "4i", 0.1017, 0, 0.9215], ["Y", "4i", 0.2485, 0, 0.228], ["Ni", "4i", 0.2521, 0, 0.5988], ["Si", "4i", 0.3575, 0, 0.4576], ["Si", "4i", 0.3868, 0, 0.9233], ["Si", "4i", 0.4505, 0, 0.763]], "relaxed_in": "r²SCAN", "starting_structure": "a calculated one from the Open Quantum Materials Database"}, "values": {"mean_charges_e": {"Y": 1.56, "Ni": -0.75, "Si": -1.31}, "charges_of_unlike_sites_e": {"Y1": 1.63, "Y2": 1.49, "Y3": 1.56, "Si1": -0.83, "Si2": -1.59, "Si3": -1.52}, "mean_basin_volumes_Å3": {"Y": 16.1, "Ni": 16.6, "Si": 24.4}}, "ground_state": {"method": "r²SCAN", "program": "our DFT code", "energy_above_hull_meV_per_atom": 31, "magnetic_order": "ferromagnetic", "kind_of_order_is_decided_in_this_method": false}, "notes_on_the_results": {"notes": ["The remaining notes are on the crystal's structure and ground state.", "The crystal lies 31 meV per atom above another structure of this formula, one from our own calculations in space group C2/m too but with its atoms arranged differently.", "The magnetic order is undecided, since a rougher run with opposed spins, which are slight within the atomic spheres, ended near or below parallel spins and wasn't followed up. DFT often gives a metal weak moments that the real one lacks, so this one's may not be real."]}, "run_times": {"this_property": ["Our DFT code, r²SCAN single point with Bader charges (14 atoms, 400 k-points, spin-polarised): 1.9 min on 16 vCPUs (AMD EPYC)."]}}